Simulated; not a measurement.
{"formula": "MgAl2O4", "space_group": "Fd-3m", "property": "a dopant's or impurity's charge states, levels and formation energy", "of": {"defect": "Se on O's site"}, "series": ["Guests on O's site in MgAl2O4 (Fd-3m)", "Se on O's site in different crystals"], "results": {"r²SCAN": {"method": {"name": "r²SCAN supercell at one k-point, searched from several starting structures in PBEsol, corrected for its size, and set against HSE06's band edges, with the energies of the states that are stable or nearly so from a larger supercell of 182 atoms", "program": "VASP 6.6.1 for the supercells and the alignment of the band edges, and our DFT code for the host's permittivities, gap in HSE06 and competing phases, with our own scripts for the search, the relaxations and the size correction", "known_error": "As it's run here, against 16 measured levels of s and p elements on a site (12 in Si or Ge), this method was 0.09 eV off on average, or 7% of the gap (34% at worst), where guessing mid-gap is 31% off. That passed our mark. It gave no value for 2 more. The tests of the method as it's run here weren't blind: the calculation, and our rules for which values count, were refined after results on those cases had been seen, though nothing was fitted to them. Formation energies were checked only for 8 interstitial 3d metals in Si, and were 0.43 eV (16%) from measured ones on average, and mostly too low.", "formation_energies": "They are VASP's, all lowered by 0.13 eV, which is our DFT code's difference from it on single points at a charge of 0, each with its own elements. That is because VASP's PAW files here are lighter. At a charge of +4 the shifted energy still lies about 0.15 eV above our DFT code's."}, "values": {"host_band_gap_in_HSE06_eV": 7.18, "stable_charges": null, "transition_levels": [{"charges": "+4/+3", "above_valence_band_eV": null, "below_conduction_band_eV": null}, {"charges": "+3/+2", "above_valence_band_eV": null, "below_conduction_band_eV": null}, {"charges": "+2/+1", "above_valence_band_eV": 1.65, "below_conduction_band_eV": 5.53}, {"charges": "+1/0", "above_valence_band_eV": 2.3, "below_conduction_band_eV": 4.88}], "formation_energy_with_fermi_level_at_valence_band_top_eV": {"+4": null, "+3": null, "+2": -0.27, "+1": 1.38, "0": 3.68}, "formation_energy_with_fermi_level_in_mid_gap_eV": 3.68, "growth_for_these_energies": {"favours_the_defect": "most", "chemical_potentials_from_elements_at_0_K_eV": {"Se": -0.04, "O": -3.33}, "in_equilibrium_with": ["solid MgSe from the Materials Project", "solid Al₂O₃ from the Materials Project"]}, "unpaired_electrons": {"+4": 0, "+3": null, "+2": null, "+1": 1, "0": 0}, "capture_of_a_carrier": {"charge_before": 1, "captures": "electron", "zero_phonon_line_eV": 4.89, "relaxation_energy_eV": 1.2, "mean_phonon_energy_meV": 74, "huang_rhys_factor": 16.2, "classical_barrier_to_nonradiative_capture_eV": 2.81, "emission_peak_if_radiative_eV": 3.68, "emission_width_at_300_K_eV": 0.75}}, "bader_charges": {"method": "Bader's partition of r²SCAN's density in our DFT code, on VASP's structures and spins, in units of e. They are usually much smaller than formal charges.", "by_the_cell's_charge": {"+4": {"guest": 0.76, "atom_that_it_replaces": -1.73, "nearest_neighbours": [{"element": "O", "count": 2, "mean_charge": -1.34, "in_the_perfect_crystal": -1.73}]}, "+3": {"guest": 0.16, "atom_that_it_replaces": -1.73, "nearest_neighbours": [{"element": "O", "count": 1, "mean_charge": -1.32, "in_the_perfect_crystal": -1.73}]}, "+2": {"guest": -0.42, "atom_that_it_replaces": -1.73, "nearest_neighbours": [{"element": "Mg", "count": 1, "mean_charge": 1.75, "in_the_perfect_crystal": 1.75}, {"element": "Al", "count": 3, "mean_charge": 2.57, "in_the_perfect_crystal": 2.59}, {"element": "O", "count": 9, "mean_charge": -1.68, "in_the_perfect_crystal": -1.73}]}, "+1": {"guest": -0.98, "atom_that_it_replaces": -1.73, "nearest_neighbours": [{"element": "Mg", "count": 1, "mean_charge": 1.74, "in_the_perfect_crystal": 1.75}, {"element": "Al", "count": 3, "mean_charge": 2.57, "in_the_perfect_crystal": 2.59}, {"element": "O", "count": 5, "mean_charge": -1.7, "in_the_perfect_crystal": -1.73}]}, "0": {"guest": -1.59, "atom_that_it_replaces": -1.73, "nearest_neighbours": [{"element": "Mg", "count": 1, "mean_charge": 1.74, "in_the_perfect_crystal": 1.75}, {"element": "Al", "count": 3, "mean_charge": 2.56, "in_the_perfect_crystal": 2.59}]}}}, "second_code": {"method": "Our DFT code repeated the stable states in r²SCAN as single points on VASP's structures and spins, with its own PAW files and its own energies of the elements. It then searched each for a lower electronic state, with the spin free and the atoms held. The structures, the band edges, any change in a larger supercell and any hydrogen-like estimate are taken from the first calculation, so those aren't checked.", "levels_above_valence_band": {"(+2/+1)": {"VASP_eV": 1.65, "dft_eV": 1.67, "difference_as_percent_of_the_gap": 0.2}, "(+1/0)": {"VASP_eV": 2.3, "dft_eV": 2.3, "difference_as_percent_of_the_gap": 0.0}}, "formation_energy_from_the_elements_in_mid_gap": {"VASP_eV": 7.11, "dft_eV": 6.98, "difference_as_percent": -1.9}, "search_by_charge": {"+4": "It found no state more than 0.05 eV lower.", "+3": "It found no state more than 0.05 eV lower.", "+2": "It found no state more than 0.05 eV lower.", "+1": "It found no state more than 0.05 eV lower.", "0": "It found no state more than 0.05 eV lower."}}, "g0w0": {"method": "Our DFT code ran G₀W₀ from r²SCAN, without spin–orbit coupling, on the host's own cell, with a k-mesh of 3×3×3, and on the defect's closed shells, with the supercell's 84 sites and one k-point. A closed shell's quasiparticle gives the level with the atoms held, and our own code corrects that for the cell's size, taking its charge as a point. VASP's energy of the relaxation that follows is added where an electron leaves, and subtracted where one arrives. A level that takes several electrons at once is the mean of its steps. These levels weren't converged in the cell's size or checked against measurements, and a d or f level can depend strongly on the functional from which G₀W₀ starts.", "host's_gap_eV": 8.76, "levels": {"(+1/0)": {"r²SCAN's_level_as_percent_of_HSE06's_gap": 32, "G₀W₀'s_level_above_its_valence_band_eV": 2.81, "as_percent_of_its_gap": 32, "steps": [{"from_charge": 0, "to_charge": 1, "G₀W₀'s_level_with_the_atoms_held_eV": 1.88, "r²SCAN's_relaxation_energy_eV": 1.0, "change_in_a_larger_supercell_eV": -0.06}]}}}}, "HSE06": {"method": {"name": "HSE06 supercell at one k-point, with the atoms relaxed from where r²SCAN left them after a search in PBEsol, and corrected for its size, with r²SCAN's changes of energy in a larger supercell of 182 atoms", "program": "Our DFT code, after the semilocal runs in VASP 6.6.1, with our own scripts for the search, the relaxations and the size correction", "known_error": "As it's run here, against 18 measured levels of s and p elements on a site (13 in Si or Ge), this method was 0.08 eV off on average, or 9% of the gap (36% at worst), and mostly too high, where guessing mid-gap is 32% off. That passed our mark. The tests of the method as it's run here weren't blind: the calculation, and our rules for which values count, were refined after results on those cases had been seen, though nothing was fitted to them."}, "values": {"host_band_gap_eV": 7.18, "stable_charges": null, "transition_levels": [{"charges": "+4/+2", "above_valence_band_eV": null, "below_conduction_band_eV": null}, {"charges": "+2/+1", "above_valence_band_eV": 1.76, "below_conduction_band_eV": 5.42}, {"charges": "+1/0", "above_valence_band_eV": 2.13, "below_conduction_band_eV": 5.06}], "capture_of_a_carrier": {"charge_before": 1, "captures": "electron", "zero_phonon_line_eV": 5.06, "relaxation_energy_eV": 1.2, "mean_phonon_energy_meV": 75, "huang_rhys_factor": 16.1, "classical_barrier_to_nonradiative_capture_eV": 3.1, "emission_peak_if_radiative_eV": 3.86, "emission_width_at_300_K_eV": 0.74}}}, "DD-RSH-CAM": {"method": {"name": "DD-RSH-CAM supercell at one k-point, with the atoms relaxed from where r²SCAN left them after a search in PBEsol, and corrected for its size, with r²SCAN's changes of energy in a larger supercell of 182 atoms", "program": "Our DFT code, after the semilocal runs in VASP 6.6.1, with our own scripts for the search, the relaxations and the size correction", "known_error": "As it's run here, against 16 measured levels of s and p elements on a site (13 in Si or Ge), this method was 0.10 eV off on average, or 10% of the gap (42% at worst), and mostly too high, where guessing mid-gap is 31% off. That passed our mark. It gave no value for 2 more. The tests of the method as it's run here weren't blind: the calculation, and our rules for which values count, were refined after results on those cases had been seen, though nothing was fitted to them."}, "values": {"host_band_gap_eV": 9.23, "stable_charges": null, "transition_levels": [{"charges": "+4/+2", "above_valence_band_eV": null, "below_conduction_band_eV": null}, {"charges": "+2/+1", "above_valence_band_eV": 3.21, "below_conduction_band_eV": 6.02}, {"charges": "+1/0", "above_valence_band_eV": 3.4, "below_conduction_band_eV": 5.84}], "capture_of_a_carrier": {"charge_before": 1, "captures": "electron", "zero_phonon_line_eV": 5.84, "relaxation_energy_eV": 1.3, "mean_phonon_energy_meV": 76, "huang_rhys_factor": 17.2, "classical_barrier_to_nonradiative_capture_eV": 3.97, "emission_peak_if_radiative_eV": 4.54, "emission_width_at_300_K_eV": 0.78}}}}, "agreement": "This defect has no settled list of stable charges in r²SCAN, HSE06 or DD-RSH-CAM, so the functionals aren't compared on those, or on whether it has donor or acceptor levels. Of the levels that can be compared, (+2/+1) differs most: r²SCAN, HSE06 and DD-RSH-CAM put it 23%, 25% and 35% of the way up their gaps, and differ by 12% of the gap. Levels that aren't settled in r²SCAN, HSE06 and DD-RSH-CAM are left out of this comparison, and may differ more. These results aren't independent: the hybrids start from r²SCAN's structures and spins, or from each other's, and try no other charge, and r²SCAN takes HSE06's band edges. At a charge of +2 their spins differ, with a net moment of 2 μB in r²SCAN, 0 μB in HSE06 and 0 μB in DD-RSH-CAM.", "formation_energy_from_the_elements_in_mid_gap": {"about": "The guest comes from its element at 0 K, and any atom that it replaces returns to its own, so no compound limits their chemical potentials. The Fermi level is in the middle of HSE06's gap, and each method has its own lowest charge there. The elements have r²SCAN's structures and magnetic orders in each method, but for weak moments and moves worth under 0.05 eV, and any change that r²SCAN found in a larger supercell is added in each. Unless it's noted otherwise, the r²SCAN and rev-vdW-DF2 values are VASP's, shifted by our DFT code's difference from it on single points in r²SCAN. The HSE06 value comes from the same code and supercells as its levels, with no dispersion forces. The rev-vdW-DF2 value comes from single points in VASP on r²SCAN's structures and spins, at each charge within 0.5 eV of the lowest in r²SCAN. HSE06's and rev-vdW-DF2's formation energies haven't been checked against measurements.", "r²SCAN": {"program": "VASP, shifted towards our DFT code", "charge": 0, "energy_eV": 6.98}, "HSE06": {"program": "our DFT code", "charge": 0, "energy_eV": 6.71, "by_charge_with_fermi_level_at_valence_band_top_eV": {"+2": 2.83, "+1": 4.58, "0": 6.71}}, "rev-vdW-DF2": {"program": "VASP, shifted towards our DFT code", "charge": 0, "energy_eV": 7.04}, "agreement": {"on_the_sign": "they agree", "spread_eV": 0.33, "spread_as_percent_of_the_mean_size": 5}}, "explaining_quantities": {"about": "These are for the first supercell, and the charges that came out stable, except those whose energy is only an estimate. Each functional relaxes from the last one's structure, and stops once it's predicted to gain under 8 meV more (16 in r²SCAN, after its first step), so distances may be a few hundredths of an Å off its own minimum, or still the last one's. One k-point can split bonds that should be equal, by as much as 6% for a soft centre in a narrow gap, and so a splitting of that size doesn't show a real distortion. A guest's move off its site may be false too. Orbitals are Kohn–Sham ones at the supercell's one k-point, which misses the band edges, and count from that functional's own valence-band top with no correction for the cell's charge, so they aren't transition levels. The nearest atoms needn't all be bonded.", "host_band_edges_on_r²SCAN's_structure_with_the_mean_potentials_aligned": {"r²SCAN": {"valence_band_top_eV": 0.0, "conduction_band_bottom_eV": 6.2}, "HSE06": {"valence_band_top_eV": -0.86, "conduction_band_bottom_eV": 6.32}}, "host_static_permittivity_in_r²SCAN_principal_values": [8.0, 8.0, 8.0], "r²SCAN": {"moments_and_shares": "within VASP's atomic spheres", "nearest_atoms_of_the_replaced_atom_Å": {"Al": [1.92, 1.92, 1.92], "Mg": [1.94]}, "by_charge": {"+4": {"is_settled": false, "nearest_atoms_Å": {"O": [1.84, 1.84], "Mg": [2.42], "Al": [2.72]}, "guest_off_its_site_Å": 1.24, "largest_move_of_a_host_atom_Å": 1.55, "the_cell's_moment_μB": 0, "highest_filled_orbital": {"eV": 1.29, "percent_on_the_guest": 47}, "lowest_empty_orbital": {"eV": 3.42, "percent_on_the_guest": 53}}, "+3": {"is_settled": false, "nearest_atoms_Å": {"O": [1.85, 2.69], "Mg": [2.44], "Al": [2.47]}, "guest_off_its_site_Å": 0.96, "largest_move_of_a_host_atom_Å": 1.38, "the_cell's_moment_μB": 1, "moment_on_the_guest_μB": 0.44, "highest_filled_orbital": {"eV": 1.2, "percent_on_the_guest": 40}, "lowest_empty_orbital": {"eV": 2.01, "percent_on_the_guest": 56}}, "+2": {"is_settled": false, "nearest_atoms_Å": {"Mg": [2.45], "Al": [2.51, 2.56, 2.56], "O": [2.7, 2.7, 2.72, 2.91, 2.91, 2.91, 2.91, 2.92]}, "guest_off_its_site_Å": 0.69, "largest_move_of_a_host_atom_Å": 1.21, "the_cell's_moment_μB": 2, "moment_on_the_guest_μB": 0.86, "highest_filled_orbital": {"eV": 0.94, "percent_on_the_guest": 35}, "lowest_empty_orbital": {"eV": 1.75, "percent_on_the_guest": 56}}, "+1": {"is_settled": false, "nearest_atoms_Å": {"Al": [2.38, 2.46, 2.46], "Mg": [2.42], "O": [2.79, 2.79, 2.85, 2.89, 2.89, 2.96, 2.96]}, "guest_off_its_site_Å": 0.58, "largest_move_of_a_host_atom_Å": 1.06, "the_cell's_moment_μB": 1, "moment_on_the_guest_μB": 0.43, "highest_filled_orbital": {"eV": 1.24, "percent_on_the_guest": 50}, "lowest_empty_orbital": {"eV": 2.04, "percent_on_the_guest": 57}}, "0": {"is_settled": false, "no_atom_moved_in_this_functional": true, "nearest_atoms_Å": {"Al": [2.31, 2.33, 2.33], "Mg": [2.37], "O": [2.87, 2.87]}, "guest_off_its_site_Å": 0.49, "largest_move_of_a_host_atom_Å": 0.92, "the_cell's_moment_μB": 0, "highest_filled_orbital": {"eV": 1.62, "percent_on_the_guest": 52}, "lowest_empty_orbital": {"eV": 7.07, "percent_on_the_guest": 1}}}}, "HSE06": {"moments_and_shares": "Hirshfeld's and Voronoi's, in our DFT code", "nearest_atoms_of_the_replaced_atom_Å": {"Al": [1.92, 1.92, 1.92], "Mg": [1.94]}, "by_charge": {"+4": {"is_settled": false, "nearest_atoms_Å": {"O": [1.81, 1.81], "Mg": [2.42], "Al": [2.74]}, "guest_off_its_site_Å": 1.26, "largest_move_of_a_host_atom_Å": 1.55, "the_cell's_moment_μB": 0, "highest_filled_orbital": {"eV": 1.56, "percent_on_the_guest": 48}, "lowest_empty_orbital": {"eV": 4.88, "percent_on_the_guest": 46}}, "+2": {"is_settled": false, "nearest_atoms_Å": {"O": [1.92], "Al": [2.4, 2.43], "Mg": [2.47]}, "guest_off_its_site_Å": 0.65, "largest_move_of_a_host_atom_Å": 1.1, "the_cell's_moment_μB": 0, "highest_filled_orbital": {"eV": 1.36, "percent_on_the_guest": 48}, "lowest_empty_orbital": {"eV": 4.98, "percent_on_the_guest": 44}}, "+1": {"is_settled": false, "nearest_atoms_Å": {"Al": [2.37, 2.45, 2.45], "Mg": [2.44], "O": [2.8, 2.8, 2.85, 2.88, 2.88]}, "guest_off_its_site_Å": 0.57, "largest_move_of_a_host_atom_Å": 1.07, "the_cell's_moment_μB": 1, "moment_on_the_guest_μB": 0.57, "highest_filled_orbital": {"eV": 1.42, "percent_on_the_guest": 49}, "lowest_empty_orbital": {"eV": 3.06, "percent_on_the_guest": 55}}, "0": {"is_settled": false, "nearest_atoms_Å": {"Al": [2.3, 2.32, 2.32], "Mg": [2.39]}, "guest_off_its_site_Å": 0.45, "largest_move_of_a_host_atom_Å": 0.9, "the_cell's_moment_μB": 0, "highest_filled_orbital": {"eV": 1.83, "percent_on_the_guest": 50}, "lowest_empty_orbital": {"eV": 8.06, "percent_on_the_guest": 1}}}}, "DD-RSH-CAM": {"moments_and_shares": "Hirshfeld's and Voronoi's, in our DFT code", "nearest_atoms_of_the_replaced_atom_Å": {"Al": [1.91, 1.91, 1.91], "Mg": [1.95]}, "by_charge": {"+4": {"is_settled": false, "nearest_atoms_Å": {"O": [1.78, 1.78, 2.76], "Mg": [2.4]}, "guest_off_its_site_Å": 1.33, "largest_move_of_a_host_atom_Å": 1.55, "the_cell's_moment_μB": 0, "highest_filled_orbital": {"eV": 2.01, "percent_on_the_guest": 52}, "lowest_empty_orbital": {"eV": 7.45, "percent_on_the_guest": 43}}, "+2": {"is_settled": false, "nearest_atoms_Å": {"O": [1.88], "Al": [2.4, 2.43], "Mg": [2.44]}, "guest_off_its_site_Å": 0.65, "largest_move_of_a_host_atom_Å": 1.06, "the_cell's_moment_μB": 0, "highest_filled_orbital": {"eV": 1.75, "percent_on_the_guest": 52}, "lowest_empty_orbital": {"eV": 7.4, "percent_on_the_guest": 42}}, "+1": {"is_settled": false, "nearest_atoms_Å": {"Al": [2.38, 2.46, 2.46], "Mg": [2.43], "O": [2.83, 2.83, 2.87, 2.88, 2.88, 2.97, 2.97]}, "guest_off_its_site_Å": 0.57, "largest_move_of_a_host_atom_Å": 1.05, "the_cell's_moment_μB": 1, "moment_on_the_guest_μB": 0.61, "highest_filled_orbital": {"eV": 1.78, "percent_on_the_guest": 53}, "lowest_empty_orbital": {"eV": 5.23, "percent_on_the_guest": 58}}, "0": {"is_settled": false, "nearest_atoms_Å": {"Al": [2.31, 2.33, 2.33], "Mg": [2.34]}, "guest_off_its_site_Å": 0.46, "largest_move_of_a_host_atom_Å": 0.86, "the_cell's_moment_μB": 0, "highest_filled_orbital": {"eV": 2.15, "percent_on_the_guest": 53}, "lowest_empty_orbital": {"eV": 10.18, "percent_on_the_guest": 1}}}}}, "structure": {"host": {"relaxed_in": "r²SCAN", "relaxed_by": "our DFT code", "origin_choice": 2, "cell": {"a": 8.085}, "sites": [["Mg", "8a", 0.125, 0.125, 0.125], ["Al", "16d", 0.5, 0.5, 0.5], ["O", "32e", 0.2636, 0.2636, 0.2636]], "starting_structure": "a measured one from the Crystallography Open Database"}, "defect_in_r²SCAN": {"supercell_vectors_Å": [[-8.085, -4.042, 4.042], [-4.042, 4.042, 8.085], [-4.042, 8.085, -4.042]], "the_16_nearest_atoms_from_the_guest_by_charge_Å": {"+4, not settled": [["O", -1.44, 0.39, -1.07], ["O", 0.48, -1.47, -1.0], ["Mg", -1.55, -1.67, -0.81], ["Al", 0.41, 2.56, 0.84], ["O", 0.3, 2.56, -1.06], ["O", 2.63, 0.27, -0.95], ["O", -1.79, -1.9, 1.07], ["Al", 2.7, 0.38, 0.93], ["Mg", 1.46, 1.36, -2.1], ["O", -1.45, 2.4, 0.75], ["O", 2.52, -1.48, 0.83], ["Al", -1.6, 2.46, -1.14], ["Al", 2.51, -1.64, -1.06], ["Al", 0.37, 0.35, 3.17], ["O", 0.34, 0.23, -3.25], ["O", 2.25, 2.22, 0.99]], "+3, not settled": [["O", -1.29, 0.31, -1.29], ["Mg", -1.21, -1.75, -1.21], ["Al", 0.5, 2.37, 0.49], ["O", -1.63, -2.03, 0.67], ["O", 0.67, -2.03, -1.64], ["O", -1.42, 2.39, 0.41], ["O", 0.41, 2.39, -1.43], ["Al", 0.53, 0.22, 2.8], ["Al", 2.8, 0.22, 0.52], ["O", -1.34, 0.1, 2.67], ["O", 2.68, 0.1, -1.35], ["Al", -1.49, 2.32, -1.49], ["O", 0.43, -1.66, 2.66], ["O", 2.67, -1.66, 0.43], ["Mg", -2.5, 1.21, 1.55], ["Mg", 1.55, 1.21, -2.5]], "+2, not settled": [["Mg", -1.42, -1.4, -1.42], ["Al", 0.28, 2.48, 0.28], ["Al", 2.52, 0.33, 0.32], ["Al", 0.32, 0.33, 2.52], ["O", 0.42, -1.88, -1.89], ["O", -1.89, -1.88, 0.42], ["O", -1.9, 0.42, -1.9], ["O", 0.2, -1.58, 2.43], ["O", 2.43, -1.58, 0.2], ["O", -1.58, 0.2, 2.43], ["O", 2.43, 0.2, -1.58], ["O", 0.16, 2.42, -1.63], ["O", -1.63, 2.42, 0.16], ["O", 2.17, 0.43, 2.17], ["O", 0.39, 2.21, 2.16], ["O", 2.16, 2.21, 0.39]], "+1, not settled": [["Al", 0.17, 2.37, 0.17], ["Mg", -1.41, -1.37, -1.41], ["Al", 0.27, 0.23, 2.43], ["Al", 2.43, 0.23, 0.27], ["O", 0.35, -1.95, -1.97], ["O", -1.97, -1.95, 0.35], ["O", -2.0, 0.37, -2.0], ["O", -1.65, 0.12, 2.36], ["O", 2.36, 0.12, -1.65], ["O", 0.12, -1.69, 2.43], ["O", 2.43, -1.69, 0.12], ["O", -1.75, 2.41, 0.07], ["O", 0.07, 2.41, -1.75], ["O", 0.32, 2.13, 2.1], ["O", 2.1, 2.13, 0.32], ["O", 2.14, 0.35, 2.14]], "0, not settled": [["Al", 0.14, 2.31, 0.14], ["Al", 2.32, 0.18, 0.17], ["Al", 0.17, 0.18, 2.32], ["Mg", -1.37, -1.36, -1.37], ["O", 0.31, -2.02, -2.02], ["O", -2.02, -2.02, 0.31], ["O", -2.04, 0.32, -2.04], ["O", 2.08, 0.31, 2.08], ["O", 0.28, 2.12, 2.07], ["O", 2.07, 2.12, 0.28], ["O", 2.39, 0.06, -1.76], ["O", -1.76, 0.06, 2.4], ["O", 2.4, -1.77, 0.06], ["O", 0.06, -1.76, 2.4], ["O", 0.02, 2.39, -1.81], ["O", -1.81, 2.39, 0.02]]}}}, "notes": {"on all the methods": ["Charges from +4 to −2 were calculated, in a supercell of 84 atoms whose images lie 9.9 Å apart. There, at one mean-value k-point, away from Γ, VASP relaxed 92 defect structures with PBEsol, and then, with r²SCAN, the best at each charge that the defect held. A relaxation stops, often at its first step in the second functional, once it is predicted to gain under 4 meV more in the first or 8 meV in the second (16 after its first step), and that gain is counted. One that runs out of steps may have up to 50 meV left. The size correction (after Kumagai and Oba) uses a static permittivity of 8.0. Of the structures in PBEsol, 36 began from random distortions, at charges of +4, +3, +2, +1 and 0. Where PBEsol left other forms near the best there, the lowest few were relaxed in r²SCAN too. Last, eight in PBEsol began from the best structure of a nearby charge. That stage found no clearly lower state that is counted. Since the first supercell's size can decide between close structures, four more of them, at charges of +4 and +3, were relaxed in r²SCAN in a larger one too. For the charge +4 such a structure lies 0.26 eV (4% of HSE06's gap) below the earlier choice there, and 0.06 eV below it in the first supercell. It takes that one's place in both cells. For the charge +3 such a structure lies 0.11 eV (2% of HSE06's gap) below the earlier choice there, and 0.13 eV below it in the first supercell. It takes that one's place in both cells. A structure that was replaced didn't go on to the hybrids, in which it could be the lower.", "An electron that might trap itself beside it wasn't sought.", "Only the nearest neighbours are listed, so longer bonds may be left out.", "Every value leaves out spin–orbit coupling, which in r²SCAN hardly changes the host's gap.", "The host was relaxed with its symmetry kept. On a coarser k-mesh that both codes took, VASP's gap with the supercell's PAW files differs from our DFT code's in HSE06 by −0.018 eV (−0.3%), and in DD-RSH-CAM by −0.079 eV (−0.9%). The conduction-band bottom is set by our DFT code's gap, so depths below it from VASP's cells would change by as much against VASP's own.", "DD-RSH-CAM's share of exact exchange comes from the electronic permittivity in r²SCAN, and wasn't made self-consistent. Fitted to the screening in the random-phase approximation on r²SCAN's bands, its inverse range is 1.50 Å⁻¹.", "The search can still miss a lower structure. In 91 settled defects of a random sample, twelve further random starting structures at each charge that they held lowered the least energy at some Fermi level by over 0.1 eV in 11, in r²SCAN's first supercell. The median of those falls was 0.4 eV (17% of the gap), and the largest 1.9 eV. Counting unstable charges too, 27 of 424 states fell by over 0.1 eV. This record's values include no such further random structures.", "To scale any error here, 0.1 eV is 1.4% of this crystal's gap in HSE06. The tests and other runs of ours that the methods' notes cite mostly used earlier builds of the programs."], "on r²SCAN": ["Aligned by the mean electrostatic potential, HSE06's valence-band top lies 0.86 eV below r²SCAN's, and its conduction-band bottom 0.11 eV above r²SCAN's, whose gap is 6.20 eV with the supercell's settings. Unless it is said below, a deep level stays put while those edges move, so its depth changes by that edge's shift.", "With r²SCAN, VASP also relaxed the states that are stable or nearly so in a larger supercell, of 182 atoms whose images lie 12.8 Å apart, and corrected them likewise. That changed their energies by −0.26 eV at +4, −0.05 eV at +3, −0.08 eV at +2, −0.04 eV at +1 and −0.10 eV at 0. The results include those changes, while the structures and the relaxation that follows a capture are the first cell's. Any other charge takes the change of the nearest one that was repeated, or of that one's earlier structure where the larger cell chose another. Counting from the valence-band top, and with the structures that the larger cell chose, the first cell alone gave (+4/+3) at 0.97 eV; (+3/+2) at 1.22 eV; (+2/+1) at 1.61 eV; (+1/0) at 2.36 eV. Not all of that is settled. A still larger cell might move (+4/+3) by up to as much again, either way.", "At a charge of 0, it has 3 Al at 2.33 Å and 1 Mg at 2.37 Å, where O had 3 Al at 1.92 Å and 1 Mg at 1.94 Å, and lies 0.5 Å off the site, and one Mg atom has moved 0.9 Å away from the defect's site. At a charge of +1, with one unpaired electron and 56% of the atoms' spin on one Se, it has 3 Al at 2.38 to 2.46 Å, 1 Mg at 2.42 Å and 5 O at 2.79 to 2.89 Å, where O had 3 Al at 1.92 Å, 1 Mg at 1.94 Å and 2 O at 2.87 Å, and lies 0.6 Å off the site, and one Mg atom has moved 1.1 Å away from the defect's site. At a charge of +2, with two unpaired electrons and 55% of the atoms' spin on one Se, it has 1 Mg at 2.45 Å, 3 Al at 2.51 to 2.56 Å and 9 O at 2.70 to 2.92 Å, where O had 3 Al at 1.92 Å, 1 Mg at 1.94 Å and 6 O at 2.87 Å, and lies 0.7 Å off the site, and one Mg atom has moved 1.2 Å away from the defect's site. At a charge of +3, with one unpaired electron and 56% of the atoms' spin on one Se, it has 1 O at 1.85 Å, where O had 3 Al at 1.92 Å and 1 Mg at 1.94 Å (of which 1 Mg is now 2.44 Å away and 3 Al are now 2.47 to 2.86 Å away), and lies 1.0 Å off the site, and one Mg atom has moved 1.4 Å away from the defect's site. At a charge of +4, it has 2 O at 1.84 Å, where O had 3 Al at 1.92 Å and 1 Mg at 1.94 Å (of which 1 Mg is now 2.42 Å away and 3 Al are now 2.72 to 3.21 Å away), and lies 1.2 Å off the site, and one Mg atom has moved 1.5 Å away from the defect's site.", "At a charge of +1 the defect can capture an electron from the conduction-band bottom, which frees 4.89 eV. The atoms then move, by 1.6 amu^½ Å in mass-weighted distance, and give 1.20 eV to phonons, so the emission peaks at 3.68 eV. Of that relaxation, 0.45 eV is the correction for the cell's size, mostly for the ions' polarisation beyond it. The motion and its forces are only those within the cell. By the forces that set off that motion, the phonons' mean energy is 74 meV, and so the Huang–Rhys factor is 16. That makes the band 0.70 eV wide at half its height in the cold, and 0.75 eV at 300 K. The two states' parabolas cross 2.8 eV up, which is the classical barrier to capture without light. Any error in HSE06's gap passes into these energies. Stiff modes rule the phonons' mean energy, so the Huang–Rhys factor is a lower bound. In our tests of an earlier version of this method in GaN, emission peaks were 0.15 to 0.9 eV too low, or 4 to 26% of its gap.", "The spin isn't settled, since in the first supercell, with three unpaired electrons the charge of +3 lies only about 0.14 eV higher than with one; and with no unpaired electrons the charge of +2 lies only about 0.02 eV higher than with two. The search stops at a charge of +4, though the defect may have more electrons to lose. So a level may be missing, and the formation energy too high where the Fermi level is low. Runs beyond it were made, but some didn't settle or moved atoms too far out for this cell.", "A form at a charge of +6, which couldn't be counted, may leave +3 unstable, so the energy and levels at +3 aren't settled. A form at a charge of +6, which couldn't be counted, may leave +4 unstable, so the energy and levels at +4 aren't settled.", "These numbers aren't settled, and are only for information. The charges that came out stable are +4, +3, +2, +1 and 0. With the Fermi level at the valence-band top, the formation energy came out at −2.64 eV at a charge of +4 and −1.46 eV at +3. Counted from the valence-band top, the runs put the level (+4/+3) at 1.18 eV and the level (+3/+2) at 1.19 eV.", "O₂ is taken as no richer than at 1000 K and 1 bar, and all else is at 0 K. With the Fermi level less than 0.13 eV above the valence-band top its energy is below zero, so it would form until it had pushed the Fermi level back.", "The size correction reaches 4.0 eV in the first supercell, so the energy at a charge of +4 and +3 is less sure. HSE06 often makes so wide a gap too narrow, by a few tenths of an eV or, in the widest, by over 2 eV, so levels may lie further from one edge or both than is given, and one just inside the true gap may be missed. The edges' error also passes into the formation energies of charged states, and of those with a shallow or localised carrier.", "The chemical potentials rest on energies at 0 K in r²SCAN, by our DFT code, of the elements, the host and any competing phases, each relaxed within its symmetry and searched for lower magnetic states in small cells. Those phases were picked from lists of known and predicted crystals by earlier calculations and learned potentials' estimates, so one may have been missed. Unmeasured cells that seem to be only the host with a little of the guest weren't counted.", "The formation energy depends only on the difference between the two chemical potentials, and other pairs may give the same."], "on HSE06": ["Our DFT code then relaxed the perfect cell and seven of the defect's structures in HSE06, on the same lattice. The perfect cell's atoms hardly moved. The valence-band top and the gap of 7.18 eV are HSE06's by our DFT code for the crystal's own cell, whose atoms were relaxed likewise, but on a k-mesh and with its symmetry kept. That hardly changed the gap.", "The study in r²SCAN has these doubts. A form at a charge of +6, which couldn't be counted, may leave +3 unstable, so the energy and levels at +3 aren't settled. A form at a charge of +6, which couldn't be counted, may leave +4 unstable, so the energy and levels at +4 aren't settled. The hybrid started only from its structures, so a level beside a charge of +4 and +3 isn't settled here either.", "At each structure's end our DFT code searched for a lower electronic state, with the net spin free. The atoms were held in that search, so it can miss a state that is lower only once they have moved. For the states that count it found none more than 0.03 eV lower.", "With r²SCAN, VASP also relaxed the states that are stable or nearly so in a larger supercell, of 182 atoms whose images lie 12.8 Å apart, and corrected them likewise. That changed their energies by −0.26 eV at +4, −0.05 eV at +3, −0.08 eV at +2, −0.04 eV at +1 and −0.10 eV at 0. HSE06 wasn't run in that cell, and its energies at those charges are given the same changes. A still larger cell might move a level by up to as much again, either way. Any other charge takes the change of the nearest one that was repeated, or of that one's earlier structure where the larger cell chose another.", "As the Fermi level rises through the gap, the defect's charge seems to go from +4 to +2, then +1, then 0. (+4/+2) isn't settled, and came out 1.20 eV above the valence-band top and 5.98 eV below the conduction-band bottom. It takes more than one electron at once (negative U), and there the charge +3 lies 0.18 eV higher. (+2/+1) lies 1.76 eV above the valence-band top and 5.42 eV below the conduction-band bottom. (+1/0) lies 2.13 eV above the valence-band top and 5.06 eV below the conduction-band bottom. No negative state was found to be stable in the gap.", "Counting from the valence-band top, the study from r²SCAN's energies, in the same gap, has (+4/+3) at 1.18 eV; (+3/+2) at 1.19 eV; (+2/+1) at 1.65 eV; (+1/0) at 2.30 eV. Not all of that study's levels are settled.", "At a charge of 0, it has 3 Al at 2.32 Å and 1 Mg at 2.39 Å, where O had 3 Al at 1.92 Å and 1 Mg at 1.94 Å, and lies 0.5 Å off the site, and one Mg atom has moved 0.9 Å away from the defect's site. At a charge of +1, with one unpaired electron and 57% of the atoms' spin on one Se, it has 3 Al at 2.37 to 2.45 Å, 1 Mg at 2.44 Å and 5 O at 2.80 to 2.88 Å, where O had 3 Al at 1.92 Å, 1 Mg at 1.94 Å and 2 O at 2.87 Å, and lies 0.6 Å off the site, and one Mg atom has moved 1.1 Å away from the defect's site. At a charge of +2, it has 1 O at 1.92 Å, where O had 3 Al at 1.92 Å and 1 Mg at 1.94 Å (of which 1 Mg is now 2.47 Å away and 3 Al are now 2.40 to 2.61 Å away), and lies 0.6 Å off the site, and one Mg atom has moved 1.1 Å away from the defect's site. At a charge of +4, it has 2 O at 1.81 Å, where O had 3 Al at 1.92 Å and 1 Mg at 1.94 Å (of which 1 Mg is now 2.42 Å away and 3 Al are now 2.74 to 3.23 Å away), and lies 1.3 Å off the site, and one Mg atom has moved 1.6 Å away from the defect's site.", "The defect's own relaxation in HSE06 gained 0.02 eV at +4, 0.03 eV at +3, 0.02 eV at +2, 0.00 eV at +1 and 0.01 eV at 0.", "At a charge of +1 the defect can capture an electron from the conduction-band bottom, which frees 5.06 eV. The atoms then move, by 1.7 amu^½ Å in mass-weighted distance, and give 1.20 eV to phonons, so the emission peaks at 3.86 eV. Of that relaxation, 0.46 eV is the correction for the cell's size, mostly for the ions' polarisation beyond it. The motion and its forces are only those within the cell. By the forces that set off that motion, the phonons' mean energy is 75 meV, and so the Huang–Rhys factor is 16. That makes the band 0.70 eV wide at half its height in the cold, and 0.74 eV at 300 K. The two states' parabolas cross 3.1 eV up, which is the classical barrier to capture without light. Any error in HSE06's gap passes into these energies. Stiff modes rule the phonons' mean energy, so the Huang–Rhys factor is a lower bound. This hybrid's light, as it's calculated here, wasn't checked against measurement.", "The search stops at a charge of +4, though the defect may have more electrons to lose. So a level may be missing where the Fermi level is low. Runs beyond it were made, but some didn't settle or moved atoms too far out for this cell.", "HSE06 often makes so wide a gap too narrow, by a few tenths of an eV or, in the widest, by over 2 eV, so levels may lie further from one edge or both than is given, and one just inside the true gap may be missed."], "on DD-RSH-CAM": ["Our DFT code then relaxed the perfect cell and seven of the defect's structures in DD-RSH-CAM, on the same lattice. The perfect cell's atoms moved by up to 0.01 Å, which gained 0.05 eV, and the defect's structures were given the same moves beforehand. The valence-band top and the gap of 9.24 eV are DD-RSH-CAM's by our DFT code for the crystal's own cell, whose atoms were relaxed likewise, but on a k-mesh and with its symmetry kept. That narrowed the gap by 0.02 eV. DD-RSH-CAM's share of exact exchange falls from 100% at short range to 34% at long range, which is the inverse of the crystal's electronic permittivity, and is half way between at 0.3 Å.", "The study in r²SCAN has these doubts. A form at a charge of +6, which couldn't be counted, may leave +3 unstable, so the energy and levels at +3 aren't settled. A form at a charge of +6, which couldn't be counted, may leave +4 unstable, so the energy and levels at +4 aren't settled. The hybrid started only from its structures, so a level beside a charge of +4 and +3 isn't settled here either.", "At each structure's end our DFT code searched for a lower electronic state, with the net spin free. The atoms were held in that search, so it can miss a state that is lower only once they have moved. For the states that count it found none more than 0.03 eV lower.", "With r²SCAN, VASP also relaxed the states that are stable or nearly so in a larger supercell, of 182 atoms whose images lie 12.8 Å apart, and corrected them likewise. That changed their energies by −0.26 eV at +4, −0.05 eV at +3, −0.08 eV at +2, −0.04 eV at +1 and −0.10 eV at 0. DD-RSH-CAM wasn't run in that cell, and its energies at those charges are given the same changes. A still larger cell might move a level by up to as much again, either way. Any other charge takes the change of the nearest one that was repeated, or of that one's earlier structure where the larger cell chose another.", "As the Fermi level rises through the gap, the defect's charge seems to go from +4 to +2, then +1, then 0. (+4/+2) isn't settled, and came out 2.58 eV above the valence-band top and 6.65 eV below the conduction-band bottom. It takes more than one electron at once (negative U), and there the charge +3 lies 0.32 eV higher. (+2/+1) lies 3.21 eV above the valence-band top and 6.02 eV below the conduction-band bottom. (+1/0) lies 3.40 eV above the valence-band top and 5.84 eV below the conduction-band bottom. No negative state was found to be stable in the gap.", "Counting from the valence-band top, the study from r²SCAN's energies, in HSE06's gap of 7.2 eV, has (+4/+3) at 1.18 eV; (+3/+2) at 1.19 eV; (+2/+1) at 1.65 eV; (+1/0) at 2.30 eV. That puts (+4/+3) 6.00 eV, (+3/+2) 5.99 eV, (+2/+1) 5.53 eV and (+1/0) 4.89 eV below HSE06's conduction-band bottom. Not all of that study's levels are settled.", "At a charge of 0, it has 3 Al at 2.32 Å and 1 Mg at 2.34 Å, where O had 3 Al at 1.91 Å and 1 Mg at 1.95 Å, and lies 0.5 Å off the site, and one Mg atom has moved 0.9 Å away from the defect's site. At a charge of +1, with one unpaired electron and 61% of the atoms' spin on one Se, it has 3 Al at 2.38 to 2.46 Å, 1 Mg at 2.43 Å and 5 O at 2.83 to 2.88 Å, where O had 3 Al at 1.91 Å, 1 Mg at 1.95 Å and 2 O at 2.87 Å, and lies 0.6 Å off the site, and one Mg atom has moved 1.0 Å away from the defect's site. At a charge of +2, it has 1 O at 1.88 Å, where O had 3 Al at 1.91 Å and 1 Mg at 1.95 Å (of which 1 Mg is now 2.44 Å away and 3 Al are now 2.40 to 2.64 Å away), and lies 0.7 Å off the site, and one Mg atom has moved 1.1 Å away from the defect's site. At a charge of +4, it has 2 O at 1.78 Å, where O had 3 Al at 1.91 Å and 1 Mg at 1.95 Å (of which 1 Mg is now 2.40 Å away and 3 Al are now 2.78 to 3.32 Å away), and lies 1.3 Å off the site, and one Mg atom has moved 1.5 Å away from the defect's site.", "The defect's own relaxation in DD-RSH-CAM gained 0.15 eV at +4, 0.13 eV at +3, 0.09 eV at +2, 0.02 eV at +1 and 0.04 eV at 0.", "At a charge of +1 the defect can capture an electron from the conduction-band bottom, which frees 5.84 eV. The atoms then move, by 1.8 amu^½ Å in mass-weighted distance, and give 1.30 eV to phonons, so the emission peaks at 4.54 eV. Of that relaxation, 0.47 eV is the correction for the cell's size, mostly for the ions' polarisation beyond it. The motion and its forces are only those within the cell. By the forces that set off that motion, the phonons' mean energy is 76 meV, and so the Huang–Rhys factor is 17. That makes the band 0.74 eV wide at half its height in the cold, and 0.78 eV at 300 K. The two states' parabolas cross 4.0 eV up, which is the classical barrier to capture without light. Any error in DD-RSH-CAM's gap passes into these energies. Stiff modes rule the phonons' mean energy, so the Huang–Rhys factor is a lower bound. This hybrid's light, as it's calculated here, wasn't checked against measurement.", "The search stops at a charge of +4, though the defect may have more electrons to lose. So a level may be missing where the Fermi level is low. Runs beyond it were made, but some didn't settle or moved atoms too far out for this cell.", "The charge +1 is stable by only 0.09 eV, which is within this method's error, so it may not be stable at all. In our tests on oxides of Zn, Cd or main-group metals, DD-RSH-CAM's gap was usually wider than the measured one, in nine of them by 0.7 eV on average. So this gap may be too wide, and levels may lie nearer one edge or both than is given."]}, "run_times": ["HSE06 single point, with a search for lower states, in our DFT code, 2 runs (84 atoms): 163 to 305 s each on 8 vCPUs (AMD EPYC, Intel Xeon).", "HSE06 relaxation, with a search for lower states, in our DFT code, 8 runs (84 atoms): 75 to 1,755 s each on 8 vCPUs (AMD EPYC, Intel Xeon).", "HSE06 band edges of the host in our DFT code (14 atoms): 12 s on 16 vCPUs (AMD EPYC).", "HSE06 relaxation of the host's own cell in our DFT code (14 atoms): 20 s on 8 vCPUs (AMD EPYC).", "HSE06 band edges of the host in our DFT code (14 atoms): 80 s on 8 vCPUs (Intel Xeon).", "DD-RSH-CAM single point, with a search for lower states, in our DFT code, 2 runs (84 atoms): 170 to 335 s each on 8 vCPUs (AMD EPYC).", "DD-RSH-CAM relaxation, with a search for lower states, in our DFT code, 8 runs (84 atoms): 305 to 1,860 s each on 8 vCPUs (AMD EPYC, Intel Xeon).", "DD-RSH-CAM band edges of the host in our DFT code (14 atoms): 18 s on 16 vCPUs (AMD EPYC).", "DD-RSH-CAM relaxation of the host's own cell in our DFT code (14 atoms): 108 s on 8 vCPUs (Intel Xeon).", "DD-RSH-CAM band edges of the host in our DFT code (14 atoms): 52 s on 8 vCPUs (AMD EPYC).", "HSE06 single point of a reference in our DFT code, 2 runs (2 to 3 atoms): 10 to 26 s each on 8 vCPUs (AMD EPYC).", "r²SCAN single point, with a search for lower states, in our DFT code, 6 runs (84 atoms): 34 to 180 s each on 8 vCPUs (AMD EPYC, Intel Xeon).", "r²SCAN single point of a reference in our DFT code, 2 runs (2 to 3 atoms): 4 to 9 s each on 8 vCPUs (AMD EPYC).", "G₀W₀ of the host in our DFT code (14 atoms): 7 s on 16 vCPUs (AMD EPYC).", "G₀W₀ of a doped supercell in our DFT code, 2 runs (84 atoms): 52 to 143 s each on 16 vCPUs (AMD EPYC, Intel Xeon)."]}